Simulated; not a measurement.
{"material": "Cr(110) on SiO₂(100) (rutile structure)", "family": "metal films on oxides and halides", "design": {"metal": "Cr(110)", "substrate": "r-SiO2(100)"}, "interface": "Cr(110) on SiO₂(100) (rutile structure)", "metal_structure": "bcc", "model": "A clean film on a clean face, at 0 K. It is strained to a common cell with at least six of its atoms to a layer, and never to a smaller one or a multiple of that, even where the two lattices match, so it usually meets the face at many different sites. The work of adhesion is the work to part them, or twice the metal's surface energy if that is less. The contact angle follows from it by the Young–Dupré equation.", "method": "r²SCAN+rVV10 with PAW at 450 eV, in our DFT code. The learned potential PET-MAD searched for the face's reconstruction and the film's placing, and DFT relaxed the lowest that it found, with the ceramic's lower half held and the film's outer layers rigid. There is no dipole correction. Each material's crystal and surface energy, and an insulator's band edges, were calculated once beforehand, and aren't among this design's timed runs.", "check_against_measurements": {"summary": "The work of adhesion was compared with published wetting, mostly read at second hand (Harding 1970, Ogino 1973, Li 1992, Gladkikh 2015, and others). Nearly all is of liquid drops, whose works were divided by 0.78, the median ratio of the liquids' measured tensions to the calculated surface energies. On 46 pairs, changes were 0.73 J/m² off, against 0.84 for predicting none, but changes of substrate alone were no better than predicting none, and Fe, Co and Ni on silica came out about 1 J/m² too low. So the least change is supported only for a change of metal. A single contact angle, fitted to all pairs, does better, at 0.60. Pairs that reacted in the laboratory were left out, though some are allowed here, such as Ti on MgO. The angle was not scored, and the height and the barrier are unchecked. Three pairs that were found later, on Y₂O₃ and BaTiO₃, were missed by 0.4 to 0.6 J/m², and leave those figures nearly as they are. Only 16 of the listed crystals were compared, so the rest are unchecked, as are films of Sb, Bi and compounds.", "properties": {"work of adhesion": {"bar": "missed, with an error in a change of 0.73 J/m² where at most 0.45 was allowed, and 73% of signs right where 80% were needed", "least_change_taken_as_resolved": "0.8 J/m²"}}, "failed": {"a work of adhesion's change between two substrates": "an error in a change of 0.68 J/m², against a bar of 0.45 and 0.60 for predicting no change"}}, "known_limit": "The work to part is the strained film's, while the metal's surface energy is the unstrained one. The contact angle, the cap on the work of adhesion and any interface energy therefore mix the two, and may be biased where the strain changes the film's area by over 5%, as it does in this cell. The size of that bias wasn't calculated.", "warnings": ["This method makes chromium far too magnetic, with 2.4 to 2.8 μB inside test films and a lattice constant of 2.945 Å in our DFT code, and 2.7 μB and 2.950 Å for the crystal in VASP, against a measured 0.62 μB and 2.884 Å (as quoted by Harris-Lee et al. 2021, arXiv:2103.02532). Held nonmagnetic, in cells of other strains, its surface energy was a quarter higher, and its work to part about 0.1 J/m² higher on three oxides and 1.0 higher on one nitride. So its values needn't be real chromium's.", "The pair was screened for reactions by a potential with no spin, which can miss this metal's."], "caution": "Some of these results are doubtful; see the notes after them.", "work_of_adhesion_J_per_m2": 1.11, "work_to_part_J_per_m2": 1.11, "work_to_part_before_sides_relax_J_per_m2": 4.86, "work_to_part_by_PET_MAD_J_per_m2": 0.89, "given_back_as_sides_relax_J_per_m2": {"film": 0.15, "ceramic": 3.61}, "contact_angle_degrees": 130, "metal_surface_energy_J_per_m2": 3.13, "ceramic_surface_energy_mean_of_both_faces_J_per_m2": 1.63, "first_layer_above_highest_ceramic_atom_angstrom": 1.23, "first_layer_to_nearest_ceramic_atom": {"Cr–O": {"least_angstrom": 1.83, "mean_angstrom": 2.25, "film_atoms": 12, "film_atoms_near_the_least": 8, "near_means_within_angstrom": 0.35}, "Cr–Si": {"least_angstrom": 2.48, "mean_angstrom": 2.94, "film_atoms": 12, "film_atoms_near_the_least": 3, "near_means_within_angstrom": 0.35}}, "in_the_top_angstrom_of_a_cell_of_the_bare_face": "1 O and 1 Si", "area_angstrom2": 66.8, "film_principal_strains": [-0.0392, -0.0548], "angle_as_laid_between_film_shortest_in_plane_bond_and_face_shortest_repeat_degrees": 34.8, "k_mesh": [3, 3, 1], "electron_barrier_with_HSE06_edges_eV": 3.67, "ceramic_HSE06_gap_on_its_mesh_eV": 7.74, "barrier_range_over_the_middle_atoms_eV": 2.25, "barrier_definition": "The bulk's HSE06 conduction edge, lined up on the electrostatic potential at the slab's middle atoms, less the slab's r²SCAN+rVV10 Fermi level. The range is the span of those atoms' line-ups. That span is between single sites of a thin, relaxed slab, and isn't the mean's error. In 173 test designs the innermost atoms alone moved the mean by at most about 0.25 eV.", "bulk_HSE06_and_r2SCAN_edges_seconds_on_16_CPUs": 4, "crystals": ["SiO₂ is indexed in P42/mnm, with a = 4.175 Å, c = 2.668 Å, as DFT relaxed it. It started from the Crystallography Open Database's entry 9005796, which PET-MAD relaxed first."], "structure_relaxed_by_PET_MAD": {"cell_angstrom": [[0.0, 8.004, 0.0], [-8.351, 0.0, 0.0], [0.0, 0.0, 26.694]], "elements": ["O", "O", "O", "O", "O", "O", "Si", "Si", "Si", "Si", "Si", "Si", "O", "O", "O", "O", "O", "O", "O", "O", "O", "O", "O", "O", "Si", "Si", "Si", "Si", "Si", "Si", "O", "O", "O", "O", "O", "O", "O", "O", "O", "O", "O", "O", "Si", "Si", "Si", "Si", "Si", "Si", "O", "O", "O", "O", "O", "O", "O", "O", "O", "O", "O", "O", "Si", "Si", "Si", "Si", "Si", "Si", "O", "O", "O", "O", "O", "O", "Cr", "Cr", "Cr", "Cr", "Cr", "Cr", "Cr", "Cr", "Cr", "Cr", "Cr", "Cr", "Cr", "Cr", "Cr", "Cr", "Cr", "Cr", "Cr", "Cr", "Cr", "Cr", "Cr", "Cr", "Cr", "Cr", "Cr", "Cr", "Cr", "Cr", "Cr", "Cr", "Cr", "Cr", "Cr", "Cr", "Cr", "Cr", "Cr", "Cr", "Cr", "Cr", "Cr", "Cr", "Cr", "Cr", "Cr", "Cr"], "positions_angstrom": [[-3.599, 1.332, 5.5], [-7.774, 1.332, 5.5], [-3.599, 4.0, 5.5], [-7.774, 4.0, 5.5], [-3.599, 6.668, 5.5], [-7.774, 6.668, 5.5], [-8.251, 8.002, 6.406], [-4.075, 8.002, 6.406], [-8.251, 2.666, 6.406], [-4.075, 2.666, 6.406], [-8.251, 5.334, 6.406], [-4.075, 5.334, 6.406], [-0.924, 1.333, 7.15], [-5.099, 1.333, 7.15], [-0.924, 4.001, 7.15], [-5.099, 4.001, 7.15], [-0.924, 6.669, 7.15], [-5.099, 6.669, 7.15], [-2.939, 8.003, 7.694], [-7.115, 8.003, 7.694], [-2.939, 2.667, 7.694], [-7.115, 2.667, 7.694], [-2.939, 5.335, 7.694], [-7.115, 5.335, 7.694], [-2.08, 1.334, 8.477], [-6.256, 1.334, 8.477], [-2.08, 4.002, 8.477], [-6.256, 4.002, 8.477], [-2.08, 6.67, 8.477], [-6.256, 6.67, 8.477], [-1.277, 0.0, 9.29], [-5.452, 0.0, 9.29], [-1.277, 2.668, 9.29], [-5.452, 2.668, 9.29], [-1.277, 5.336, 9.29], [-5.452, 5.336, 9.29], [-3.364, 1.327, 9.824], [-7.525, 1.337, 9.796], [-3.33, 4.0, 9.806], [-7.542, 4.0, 9.791], [-3.349, 6.676, 9.807], [-7.525, 6.673, 9.789], [-8.361, 8.006, 10.566], [-4.218, 7.998, 10.625], [-8.403, 2.672, 10.551], [-4.165, 2.647, 10.585], [-8.386, 5.339, 10.555], [-4.16, 5.355, 10.56], [-0.844, 1.355, 11.354], [-5.025, 1.34, 11.478], [-0.862, 4.01, 11.387], [-4.986, 4.004, 11.327], [-0.838, 6.659, 11.348], [-5.022, 6.635, 11.4], [-2.957, 7.998, 11.922], [-7.058, 8.003, 11.942], [-2.924, 2.677, 11.977], [-7.179, 2.697, 11.907], [-2.93, 5.344, 11.989], [-7.156, 5.322, 11.893], [-2.071, 1.302, 12.712], [-6.389, 1.395, 12.766], [-2.07, 4.012, 12.732], [-6.214, 4.01, 12.461], [-2.03, 6.715, 12.693], [-6.288, 6.65, 12.756], [-1.077, 8.021, 13.276], [-5.112, 7.537, 13.718], [-1.082, 2.688, 13.556], [-5.532, 2.814, 13.454], [-1.102, 5.393, 13.54], [-5.564, 5.188, 13.481], [-2.358, 2.101, 15.066], [-2.301, 6.03, 15.126], [-5.074, 2.135, 15.263], [-5.057, 6.107, 15.188], [-7.942, 1.995, 15.08], [-7.908, 6.192, 15.062], [-0.854, 4.089, 15.149], [-0.919, 0.045, 15.183], [-3.594, 4.099, 15.187], [-3.665, 0.129, 14.998], [-6.33, 4.059, 15.09], [-6.522, 0.126, 14.987], [-2.313, 4.078, 17.091], [-2.332, 0.082, 17.087], [-5.134, 4.091, 17.138], [-5.11, 0.086, 17.096], [-7.896, 4.088, 17.018], [-7.887, 0.074, 17.114], [-0.931, 2.07, 17.106], [-0.938, 6.081, 17.135], [-3.726, 2.079, 17.111], [-3.738, 6.102, 17.093], [-6.506, 2.064, 17.078], [-6.505, 6.103, 17.043], [-2.325, 2.082, 19.111], [-2.325, 6.083, 19.111], [-5.109, 2.082, 19.111], [-5.109, 6.083, 19.111], [-7.892, 2.082, 19.111], [-7.892, 6.083, 19.111], [-0.933, 4.082, 19.111], [-0.933, 0.081, 19.111], [-3.717, 4.082, 19.111], [-3.717, 0.081, 19.111], [-6.5, 4.082, 19.111], [-6.5, 0.081, 19.111], [-2.325, 4.082, 21.194], [-2.325, 0.081, 21.194], [-5.109, 4.082, 21.194], [-5.109, 0.081, 21.194], [-7.892, 4.082, 21.194], [-7.892, 0.081, 21.194], [-0.933, 2.082, 21.194], [-0.933, 6.083, 21.194], [-3.717, 2.082, 21.194], [-3.717, 6.083, 21.194], [-6.5, 2.082, 21.194], [-6.5, 6.083, 21.194]]}, "structure_relaxed_by_DFT": {"cell_angstrom": [[0.0, 8.004, 0.0], [-8.351, 0.0, 0.0], [0.0, 0.0, 26.694]], "elements": ["O", "O", "O", "O", "O", "O", "Si", "Si", "Si", "Si", "Si", "Si", "O", "O", "O", "O", "O", "O", "O", "O", "O", "O", "O", "O", "Si", "Si", "Si", "Si", "Si", "Si", "O", "O", "O", "O", "O", "O", "O", "O", "O", "O", "O", "O", "Si", "Si", "Si", "Si", "Si", "Si", "O", "O", "O", "O", "O", "O", "O", "O", "O", "O", "O", "O", "Si", "Si", "Si", "Si", "Si", "Si", "O", "O", "O", "O", "O", "O", "Cr", "Cr", "Cr", "Cr", "Cr", "Cr", "Cr", "Cr", "Cr", "Cr", "Cr", "Cr", "Cr", "Cr", "Cr", "Cr", "Cr", "Cr", "Cr", "Cr", "Cr", "Cr", "Cr", "Cr", "Cr", "Cr", "Cr", "Cr", "Cr", "Cr", "Cr", "Cr", "Cr", "Cr", "Cr", "Cr", "Cr", "Cr", "Cr", "Cr", "Cr", "Cr", "Cr", "Cr", "Cr", "Cr", "Cr", "Cr"], "positions_angstrom": [[-3.599, 1.332, 5.5], [-7.774, 1.332, 5.5], [-3.599, 4.0, 5.5], [-7.774, 4.0, 5.5], [-3.599, 6.668, 5.5], [-7.774, 6.668, 5.5], [-8.251, 8.002, 6.406], [-4.075, 8.002, 6.406], [-8.251, 2.666, 6.406], [-4.075, 2.666, 6.406], [-8.251, 5.334, 6.406], [-4.075, 5.334, 6.406], [-0.924, 1.333, 7.15], [-5.099, 1.333, 7.15], [-0.924, 4.001, 7.15], [-5.099, 4.001, 7.15], [-0.924, 6.669, 7.15], [-5.099, 6.669, 7.15], [-2.939, 8.003, 7.694], [-7.115, 8.003, 7.694], [-2.939, 2.667, 7.694], [-7.115, 2.667, 7.694], [-2.939, 5.335, 7.694], [-7.115, 5.335, 7.694], [-2.08, 1.334, 8.477], [-6.256, 1.334, 8.477], [-2.08, 4.002, 8.477], [-6.256, 4.002, 8.477], [-2.08, 6.67, 8.477], [-6.256, 6.67, 8.477], [-1.277, 0.0, 9.29], [-5.452, 0.0, 9.29], [-1.277, 2.668, 9.29], [-5.452, 2.668, 9.29], [-1.277, 5.336, 9.29], [-5.452, 5.336, 9.29], [-3.372, 1.331, 9.797], [-7.53, 1.353, 9.77], [-3.351, 4.001, 9.794], [-7.49, 3.998, 9.763], [-3.374, 6.675, 9.796], [-7.525, 6.653, 9.764], [-8.316, 8.008, 10.541], [-4.218, 8.003, 10.618], [-8.379, 2.71, 10.589], [-4.169, 2.653, 10.587], [-8.37, 5.288, 10.574], [-4.181, 5.35, 10.58], [-0.836, 1.345, 11.339], [-5.04, 1.322, 11.43], [-0.809, 4.006, 11.334], [-5.018, 3.997, 11.334], [-0.829, 6.657, 11.313], [-5.053, 6.675, 11.423], [-2.948, 8.011, 11.878], [-7.164, 8.001, 11.872], [-3.013, 2.648, 11.972], [-7.151, 2.659, 11.959], [-3.029, 5.37, 11.949], [-7.151, 5.324, 11.938], [-1.993, 1.357, 12.591], [-6.277, 1.299, 12.772], [-2.518, 4.02, 13.12], [-6.201, 3.984, 12.536], [-1.999, 6.664, 12.514], [-6.307, 6.677, 12.745], [-1.308, 7.978, 13.394], [-4.171, 7.208, 14.078], [-1.324, 2.664, 13.528], [-5.509, 2.775, 13.531], [-1.406, 5.416, 13.526], [-5.561, 5.171, 13.549], [-1.896, 2.016, 15.379], [-1.852, 5.948, 15.468], [-4.649, 2.023, 15.274], [-4.59, 5.878, 15.309], [-7.429, 1.947, 15.387], [-7.4, 6.027, 15.369], [-0.466, 3.987, 15.193], [-0.514, 0.001, 15.267], [-3.267, 3.976, 15.481], [-3.276, 0.085, 15.415], [-6.036, 3.974, 15.252], [-6.011, -0.047, 14.844], [-1.848, 3.978, 17.488], [-1.848, -0.007, 17.464], [-4.659, 3.977, 17.47], [-4.634, -0.016, 17.404], [-7.426, 3.986, 17.415], [-7.399, -0.018, 17.428], [-0.462, 1.989, 17.435], [-0.454, 5.983, 17.446], [-3.249, 1.987, 17.496], [-3.256, 5.986, 17.49], [-6.026, 1.979, 17.404], [-6.024, 5.988, 17.394], [-1.854, 1.984, 19.562], [-1.854, 5.986, 19.562], [-4.638, 1.984, 19.562], [-4.638, 5.986, 19.562], [-7.421, 1.984, 19.562], [-7.421, 5.986, 19.562], [-0.462, 3.985, 19.563], [-0.462, -0.017, 19.563], [-3.246, 3.985, 19.563], [-3.246, -0.017, 19.563], [-6.03, 3.985, 19.563], [-6.03, -0.017, 19.563], [-1.854, 3.985, 21.645], [-1.854, -0.017, 21.645], [-4.638, 3.985, 21.645], [-4.638, -0.017, 21.645], [-7.421, 3.985, 21.645], [-7.421, -0.017, 21.645], [-0.462, 1.984, 21.645], [-0.462, 5.986, 21.645], [-3.246, 1.984, 21.645], [-3.246, 5.986, 21.645], [-6.03, 1.984, 21.645], [-6.03, 5.986, 21.645]]}, "notes_on_the_results": {"warnings": ["This interface has reacted: the film has pulled 1 O out of place, breaking each one's shortest bond to the ceramic. So these works are not those of an intact interface.", "The ceramic's top, from which the height is taken, is at its highest O, and 0.52 Å above the bare face's. Of the atoms in its outer 1 Å, 1 of 6 O has risen by 0.52 Å, 2 of 6 Si have risen by 0.12 to 0.47 Å, 1 of 6 O has sunk by 0.16 Å and 2 of 6 Si have sunk by 0.11 to 0.14 Å. The rest have kept their heights within 0.1 Å.", "Relaxed from where they part, the two sides would give 1.34 J/m². The work to part is less, since a side lies lower when it's relaxed as it was first made."]}, "run_times": ["search of a film's placings with PET-MAD (120 atoms): 105 s on 16 vCPUs (AMD EPYC).", "r²SCAN+rVV10 relaxation of a slab in our DFT code (120 atoms): 1,621 s on 60 vCPUs (AMD EPYC).", "r²SCAN+rVV10 relaxation of a slab in our DFT code, 6 runs (48 to 72 atoms): 53 to 976 s each on 16 vCPUs (AMD EPYC, Intel Xeon).", "r²SCAN+rVV10 levels of a slab in our DFT code (120 atoms): 84 s on 60 vCPUs (Intel Xeon)."]}